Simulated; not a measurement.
{"molecule": "POI", "what": "The cross section and rate for the ionisation of iodooxophosphorus by electrons, with its polarisability, in the gas", "formula": "IOP", "about": "Each species is calculated as one molecule in vacuum, in its lowest form found. Molecules are chosen to fill series, and some have never been made.", "series": ["The ions of MOI, in the gas", "The ions of P(O)X, in the gas", "The ions of POₙI, in the gas", "The ions of POIₙ, in the gas"], "method": {"structure": "The lowest form found of the neutral, a singlet, from starts that the learned potential OrbMol-v2 proposed. It was relaxed in ωB97X-D3(BJ), in PySCF.", "cross_section": "The binary-encounter-Bethe (BEB) model of Kim and Rudd (Phys. Rev. A 50, 3954), a formula with no fitted constant, on the binding and kinetic energies of Hartree–Fock orbitals from PySCF 2.15.1. Those are in def2-TZVP. The level with the largest share (70%) of the orbital that ωB97X-D3(BJ)'s ion lacks is moved to ωB97M-V's vertical ionisation energy, as is any that lies above that, and the others keep Hartree–Fock's energies, which are often too deep. The rates depend strongly on those levels, so they're rougher than the peak. It's the total over all the ions that a collision gives, but leaves out excitation followed by autoionisation. Orbitals of like energies are listed together. Atoms beyond Ne have that basis uncontracted, and SBKJC core potentials, after Huo and Kim (Chem. Phys. Lett. 319, 576). Ionisation from those cores is left out.", "on_G₀W₀'s_levels": "The same sum, on ωB97X-D3(BJ)'s orbitals in that basis, with their binding energies from PySCF's G₀W₀ (density-fitted, by analytic continuation), and with no level moved. Each estimates a band of the photoelectron spectrum, without spin–orbit coupling, though beyond about 20 eV a real band often breaks up into satellites. Levels that DFT puts deeper than 40 eV only keep DFT's energies, and are marked so. A level's make-up is Löwdin's, in the free atoms' orbitals.", "dipole_and_polarisability": "ωB97M-V without its VV10 term, in PySCF, with all electrons in x2c-TZVPPall and diffuse functions. The polarisability is the electronic part alone, from the dipole in small static fields."}, "checks_against_measurements": ["On 13 measured peak cross sections of main-group molecules (etchants, CO2 and halides of Si, Ga, Ge and Sn), BEB on Hartree–Fock's levels is off by a mean of 1.54 Å² (20.6%), and it misses the limits that were set beforehand (20% in values, 50% in their differences, and 85% of those with the right sign). Its mean signed error is -9.8%, and its largest is 3.71 Å². Its differences between related molecules are 38% off, and 10 of the 11 that are clearly not zero have the right sign. On those 13, BEB on G₀W₀'s levels is off by 22.7%, and misses the limits too. On 7 more (alcohols, oxides of nitrogen and C2H2), which are too few to judge, the two are off by 12.5% and 20.6%, or 16.1% and 19.5% with a rough value for SiMe4.", "The rates, and the cross sections away from the peak, aren't checked.", "On 240 measured photoelectron bands up to 20 eV, of 50 small closed-shell molecules with no metal (matched in order), G₀W₀ is off by a mean of 0.24 eV (1.6%) and at most 1.0 eV, which passes the limit of 3% that was set beforehand. On 58 measured first bands of closed shells, many with heavy atoms, G₀W₀ is off by a mean of 0.15 eV (1.3%) and at most 0.5 eV, which passes the limit of 3% that was set beforehand. Radicals' aren't checked.", "On 16 measured polarisabilities (of hydrides, halides, three metallocenes and OsO4), ωB97M-V is off by a mean of 0.31 Å³ (3.6%), which passes the limit of 6% that was set beforehand, as do its trends. It had no case like this one, so this counts as unchecked."], "vertical_ionisation_energy_eV": {"ωB97M-V": 10.0, "PBE0-D3(BJ)": 9.97, "r²SCAN-D4": 9.88, "B2GP-PLYP-D3(BJ)": 10.03, "CCSD(T)": 10.01}, "Hartree–Fock_orbitals_[binding_eV,kinetic_eV,electrons]": [[10.5, 18.0, 2, "moved to the ionisation energy"], [10.8, 15.2, 2], [10.8, 22.9, 2], [14.9, 43.7, 2], [15.6, 42.8, 2], [16.1, 42.9, 2], [20.3, 35.6, 2], [25.4, 11.7, 2], [37.3, 68.4, 2], [560.3, 794.6, 2]], "BEB_cross_section_Å²": {"10 eV": 0.000717, "12 eV": 0.718, "15 eV": 2.07, "20 eV": 4.22, "30 eV": 6.99, "50 eV": 8.91, "70 eV": 9.13, "100 eV": 8.64, "200 eV": 6.61, "500 eV": 3.78, "1000 eV": 2.27}, "its_peak": {"eV": 65, "Å²": 9.14}, "BEB_rate_coefficient_for_Maxwellian_electrons_m³_per_s": {"kT = 2 eV": {"value": 3.4e-16, "with_the_methods'_highest_and_lowest_ionisation_energies": [3.4e-16, 3.5e-16]}, "kT = 3 eV": {"value": 2.6e-15, "with_the_methods'_highest_and_lowest_ionisation_energies": [2.6e-15, 2.7e-15]}, "kT = 5 eV": {"value": 1.6e-14, "with_the_methods'_highest_and_lowest_ionisation_energies": [1.6e-14, 1.6e-14]}, "kT = 10 eV": {"value": 7.3e-14, "with_the_methods'_highest_and_lowest_ionisation_energies": [7.3e-14, 7.3e-14]}}, "on_G₀W₀'s_levels": {"G₀W₀_levels_[binding_eV,kinetic_eV,electrons,make-up]": [[10.2, 27.1, 2, "49% I 5p, 21% O 2p"], [10.3, 19.9, 2, "86% I 5p"], [10.5, 16.7, 2, "90% I 5p"], [14.0, 44.9, 4, "63% O 2p, 25% P 3p"], [14.5, 41.9, 2, "54% O 2p"], [18.1, 30.8, 2, "40% P 3s, 21% O 2p"], [22.1, 12.0, 2, "77% I 5s"], [31.4, 67.8, 2, "68% O 2s"], [523.8, 793.8, 2, "100% O 1s", "DFT's"]], "BEB_cross_section_Å²": {"12 eV": 0.766, "15 eV": 2.21, "20 eV": 4.57, "30 eV": 7.58, "50 eV": 9.66, "70 eV": 9.88, "100 eV": 9.34, "200 eV": 7.14, "500 eV": 4.07, "1000 eV": 2.44}, "its_peak": {"eV": 64, "Å²": 9.9}, "BEB_rate_coefficient_for_Maxwellian_electrons_m³_per_s": {"kT = 2 eV": 3.6e-16, "kT = 3 eV": 2.8e-15, "kT = 5 eV": 1.7e-14, "kT = 10 eV": 7.9e-14}, "agreement": "Its first level, at 10.22 eV, is within 1% of ωB97M-V's vertical ionisation energy without its spin–orbit shift. Its peak is 8% above that on Hartree–Fock's levels, and its rate at kT = 3 eV is 7% above theirs."}, "in_ωB97M-V": {"dipole_moment_D": 1.84, "mean_polarisability_Å³": 9.59}, "atoms_in_ωB97X-D3(BJ)_Å": "P 0.000 0.000 0.000; O 0.824 0.216 -1.187; I 1.152 -1.525 1.518", "run_times": ["ωB97X-D3(BJ) relaxations of a neutral species, with its vibrations, and its single points in four functionals and with spin–orbit coupling, and its ions at that structure, its Hartree–Fock orbitals and its dipole in small fields, in PySCF (3 atoms): 245 s on 4 vCPUs (AMD EPYC).", "ωB97X-D3(BJ) single points of a neutral and its cation, with the neutral's Hartree–Fock orbitals and G0W0 levels, in PySCF (3 atoms): 29 s on 4 vCPUs (AMD EPYC)."]}